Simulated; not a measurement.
{"formula": "Ti2Cr4Si5", "space_group": "Ibam", "property": "Bader charges", "method": {"name": "r²SCAN, with Bader's analysis of the density", "program": "our DFT code", "known_error": "In our tests on over 100 crystals, our DFT code's and VASP's mean charges of an element differed by 0.01 e in the median, and by about 0.3 e at most, in perchlorates, where our DFT code's match a calculation with all the electrons."}, "notes": ["Sites are numbered by element in the order of the structure's list, and are given only where an element's atoms differ by 0.05 e or more.", "A Bader charge is not an oxidation state: in a salt it's usually smaller, and in an alloy it also counts how the atoms share the space.", "Our own script averages the atoms' charges, and gives any maximum of the density on a bond between two like atoms of a non-metal or metalloid to those atoms.", "Electrons between the atoms, as in an electride, count as an atom's unless the density has a maximum there.", "The remaining notes are on the crystal's structure and ground state.", "r²SCAN can give a metal moments that are too large, or that the real one lacks, and can choose the wrong order."], "caution": "The crystal's structure or ground state is in some doubt; see the notes after the results.", "values": {"mean_charges_e": {"Ti": 1.33, "Cr": 0.39, "Si": -0.85}, "charges_of_unlike_sites_e": {"Si1": -0.95, "Si2": -0.59, "Si3": -1.05}, "mean_basin_volumes_Å3": {"Ti": 9.8, "Cr": 10.8, "Si": 15.4}}, "structure": {"cell": {"a": 7.432, "b": 15.727, "c": 4.781}, "sites": [["Ti", "8j", 0.1163, 0.1425, 0], ["Cr", "8g", 0, 0.3086, 0.25], ["Cr", "8j", 0.2466, 0.437, 0], ["Si", "4a", 0, 0, 0.25], ["Si", "8j", 0.0815, 0.5642, 0], ["Si", "8j", 0.2061, 0.787, 0]], "relaxed_in": "r²SCAN", "starting_structure": "a calculated one from the Materials Project"}, "ground_state": {"method": "r²SCAN", "program": "our DFT code", "energy_above_hull_meV_per_atom": 0, "magnetic_order": "antiferromagnetic"}, "notes_on_the_results": {"notes": ["The remaining notes are on the crystal's structure and ground state.", "In its magnetic order, a distortion shifts atoms by up to 0.01 Å, which is averaged out in the structure that is given."]}, "run_times": {"this_property": ["Our DFT code, r²SCAN single point with Bader charges (44 atoms, 200 k-points, spin-polarised): 12 min on 16 vCPUs (AMD EPYC)."]}}